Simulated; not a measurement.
{"material": "amorphous SiO₂/largely crystalline HfO₂ with an oxide layer of 75% Ag and 25% Mg", "family": "dipole layers between amorphous silica and largely crystalline hafnia", "design": {"dopant": "Mg", "codopant": "Ag", "share": 75}, "added_cations_1e14_per_cm2": {"Ag": 5.44, "Mg": 1.81}, "method": "Learned potentials made this structure. NEP89 quenched the two films, and PET-MAD relaxed them, and then, with every mass set to 25 u, melted the middle of the stack at 5000 K, held it at 3200 K for 4.5 ps, cooled it to 1400 K in 9 ps and then to 100 K, and relaxed it. r²SCAN at 500 eV (PAW, Γ point, dipole correction) then relaxed it for up to 12 steps, towards 0.12 eV/Å. Atoms tagged 0 stayed where the potentials put them, and those tagged 2 moved as one body. The undoped stacks' and crystalline oxides' values were calculated beforehand in the DFT code, with the same PAW files. A threshold shift is the vacuum step of a blank, which is the same stack with a layer of HfO₂, less this stack's.", "check_against_measurements": "This method missed its check: for six elements, differences between mean shifts were 0.32 V off, where 0.25 was allowed and predicting no change gives 0.44. That supports a large change's direction, and not its size. The other quantities are unchecked. No measured shift was compared for Ag.", "limits": "There is no silicon channel, gate metal or fixed charge, and the layer was put at the interface by hand. The potentials have no explicit long-range electrostatics. PET-MAD's energies favour large dipoles more than r²SCAN's do, so it probably exaggerates differences between layers. The slab's free faces can set its gap. The melt's height is fixed by an assumed volume for each oxide, which the added thickness mostly repeats.", "note": "This is one small glass. Its step scatters from glass to glass by 0.6 to 1.2 V, depending on the layer, so only the mean of many is a prediction. A state's shares are as the DFT code divides it among the atoms, and another division would give other shares.", "zero_of_the_shifts": "The blank only adds HfO₂ to HfO₂, which should shift nothing, yet its vacuum step lies 0.26 ± 0.05 V from that of the stack with no layer, for an unknown cause. So the zero of these shifts is unsure by about that much, and those from the blank were mostly more negative than the measured ones.", "threshold_shift_of_all_cells_V": {"mean": -0.831, "standard_error": 0.078, "cells": 123, "mean_from_the_stack_with_no_layer": -0.569}, "r2SCAN": {"vacuum_step_hafnia_less_silica_eV": -0.721, "slab_gap_eV": 2.386, "highest_filled_state_shares": {"O": 0.96, "Si": 0.0, "Hf": 0.04, "Ag": 0.0, "Mg": 0.0}, "lowest_empty_state_shares": {"O": 0.41, "Si": 0.02, "Hf": 0.06, "Ag": 0.5, "Mg": 0.01}, "threshold_shift_V": -0.424, "largest_force_left_eV_per_angstrom": 0.11, "dopants": {"Ag": {"effective_coordination_number": 2.71, "oxygen_bond_angstrom": 2.226, "share_of_its_oxygens_on_Si": 0.47, "share_of_its_oxygens_on_Hf": 0.73}, "Mg": {"effective_coordination_number": 3.37, "oxygen_bond_angstrom": 1.959, "share_of_its_oxygens_on_Si": 0.43, "share_of_its_oxygens_on_Hf": 0.57}}, "Si_O_Si_bridges": 44, "oxygens_on_one_Si": 8, "O_O_bonds": 0}, "structure_from_the_learned_potentials": {"cell_angstrom": [10.5, 10.5, 29.0], "elements": "O O O O O O O O O Si O O Si Si O Si Si Si O O O O O O O Si O O O O O Si O O O O O O O O O O Si Si Si O Si O O O Si O O O Si Si O O Si Si Si O Si O Si Si O O Si O Si Si O Hf O O Hf Hf Hf O O Hf Hf O O O O Hf O O O O Hf Hf Hf Hf Hf O O O O Hf Hf O O O Hf O Hf O O O Hf Hf O O Hf O O Hf O Hf O O O Hf Hf O O O O O O Hf O O O O O O O O O O O O O Ag Ag Ag Ag O Ag Mg O Mg Ag", "tags": "0110111011010100010100100010011100100001110011011111110100010000010011112111221212211112112211111122211222221222112122222212122111112212221211111111111111111", "positions_angstrom": [[2.528, 2.356, 8.017], [2.53, 8.469, 10.895], [10.254, 0.119, 11.148], [9.384, 2.866, 5.744], [2.706, 2.879, 12.584], [0.401, 4.002, 12.112], [9.396, 10.274, 13.79], [5.701, 1.542, 8.402], [4.166, 2.151, 10.492], [1.483, 7.551, 10.126], [9.777, 0.232, 6.014], [1.399, 6.085, 10.809], [1.121, 2.605, 8.791], [9.83, 0.788, 12.601], [4.651, 5.591, 5.474], [5.046, 5.304, 8.628], [5.757, 1.38, 6.789], [9.582, 9.556, 10.08], [10.267, 6.33, 7.829], [8.608, 1.831, 12.404], [6.161, 8.542, 8.132], [0.676, 4.146, 8.634], [4.238, 8.832, 12.969], [8.3, 8.687, 6.462], [2.06, 7.514, 8.615], [2.782, 2.344, 6.398], [2.847, 0.381, 11.787], [6.246, 7.569, 5.689], [6.214, 5.723, 7.596], [8.094, 9.455, 10.66], [10.467, 8.184, 10.273], [0.058, 5.399, 11.43], [2.756, 3.814, 5.71], [6.211, 10.37, 6.315], [6.796, 2.085, 10.619], [10.495, 1.789, 7.949], [9.468, 9.701, 8.468], [2.093, 6.323, 6.305], [4.251, 1.66, 6.176], [5.579, 8.888, 10.622], [1.496, 2.161, 10.306], [7.255, 6.894, 9.853], [6.706, 8.83, 6.635], [8.045, 3.649, 6.33], [2.897, 9.338, 12.151], [6.27, 2.803, 13.113], [3.29, 5.213, 6.293], [7.244, 8.059, 12.564], [0.57, 1.634, 13.187], [4.715, 6.65, 9.47], [2.801, 1.896, 11.255], [5.564, 4.046, 9.471], [6.506, 0.187, 12.417], [9.766, 6.348, 12.43], [1.117, 7.121, 7.344], [7.006, 1.724, 12.17], [1.428, 1.684, 5.749], [7.371, 4.934, 5.502], [9.78, 4.975, 8.596], [1.193, 3.12, 13.203], [6.162, 5.963, 5.991], [6.855, 2.518, 6.354], [9.676, 9.382, 6.897], [8.59, 4.231, 7.77], [10.389, 1.69, 6.318], [5.963, 7.725, 9.51], [3.717, 4.89, 7.823], [0.492, 8.458, 6.652], [3.381, 8.825, 14.386], [9.462, 5.213, 10.187], [5.534, 2.46, 9.706], [6.777, 9.285, 11.638], [3.571, 9.052, 23.526], [4.322, 6.755, 17.037], [0.114, 5.106, 19.834], [5.102, 9.233, 17.598], [1.822, 2.651, 23.096], [1.823, 7.9, 23.093], [8.684, 10.361, 15.72], [7.074, 6.611, 23.462], [3.747, 10.18, 15.146], [3.571, 5.236, 21.995], [5.322, 7.899, 23.094], [3.708, 9.949, 19.91], [4.912, 4.609, 17.59], [0.414, 7.868, 19.141], [7.114, 4.779, 19.926], [0.076, 10.486, 21.995], [6.826, 0.474, 15.783], [9.22, 10.119, 17.686], [0.07, 3.802, 23.519], [5.321, 9.366, 21.706], [10.191, 3.878, 16.198], [5.205, 5.065, 19.434], [5.326, 8.809, 19.526], [0.096, 1.261, 18.033], [8.94, 4.162, 19.363], [4.241, 2.146, 16.629], [0.073, 6.612, 23.462], [3.574, 1.362, 23.468], [1.823, 4.115, 21.704], [9.033, 8.891, 19.306], [4.99, 0.334, 16.458], [8.825, 9.37, 21.702], [1.825, 1.389, 21.514], [8.826, 6.641, 21.508], [8.822, 2.649, 23.089], [0.073, 9.054, 23.52], [1.458, 6.148, 18.67], [7.07, 3.8, 23.515], [5.319, 1.387, 21.508], [7.074, 1.36, 23.459], [8.318, 6.545, 16.554], [1.88, 9.349, 19.246], [5.322, 6.638, 21.51], [9.386, 2.336, 19.151], [5.321, 2.65, 23.089], [8.822, 4.119, 21.701], [8.828, 1.39, 21.506], [0.072, 5.235, 21.994], [1.825, 6.637, 21.51], [7.073, 10.484, 21.993], [3.278, 5.165, 19.82], [3.572, 3.803, 23.521], [1.098, 3.065, 17.501], [7.072, 5.236, 21.994], [3.572, 10.485, 21.999], [1.138, 3.786, 14.668], [9.659, 1.746, 16.203], [2.694, 5.528, 17.051], [5.395, 6.92, 18.829], [2.882, 7.721, 18.377], [1.825, 9.364, 21.702], [8.824, 7.902, 23.09], [6.272, 6.553, 16.239], [3.572, 6.61, 23.466], [0.073, 1.361, 23.465], [5.32, 4.117, 21.699], [1.764, 0.128, 17.805], [7.073, 9.052, 23.519], [7.106, 9.61, 19.812], [0.093, 5.773, 17.106], [9.04, 5.204, 15.073], [0.096, 10.335, 19.838], [8.447, 4.362, 17.424], [1.955, 9.0, 13.522], [8.73, 8.319, 15.694], [6.556, 3.405, 16.559], [6.427, 7.225, 14.26], [10.16, 7.998, 13.824], [4.665, 2.63, 14.509], [3.501, 7.521, 15.293], [7.627, 4.114, 14.049], [3.04, 3.586, 17.211], [8.346, 7.311, 18.378], [8.283, 6.893, 11.354], [1.371, 6.274, 15.159]]}, "structure_after_r2SCAN": {"cell_angstrom": [10.5, 10.5, 29.0], "elements": "O O O O O O O O O Si O O Si Si O Si Si Si O O O O O O O Si O O O O O Si O O O O O O O O O O Si Si Si O Si O O O Si O O O Si Si O O Si Si Si O Si O Si Si O O Si O Si Si O Hf O O Hf Hf Hf O O Hf Hf O O O O Hf O O O O Hf Hf Hf Hf Hf O O O O Hf Hf O O O Hf O Hf O O O Hf Hf O O Hf O O Hf O Hf O O O Hf Hf O O O O O O Hf O O O O O O O O O O O O O Ag Ag Ag Ag O Ag Mg O Mg Ag", "tags": "0110111011010100010100100010011100100001110011011111110100010000010011112111221212211112112211111122211222221222112122222212122111112212221211111111111111111", "positions_angstrom": [[2.528, 2.356, 8.017], [2.524, 8.411, 10.981], [10.301, 0.1, 11.124], [9.384, 2.866, 5.744], [2.737, 2.864, 12.518], [0.409, 4.008, 12.153], [9.55, 10.177, 13.776], [5.701, 1.542, 8.402], [4.197, 2.056, 10.488], [1.494, 7.538, 10.138], [9.777, 0.232, 6.014], [1.377, 6.067, 10.805], [1.121, 2.605, 8.791], [9.894, 0.73, 12.594], [4.651, 5.591, 5.474], [5.046, 5.304, 8.628], [5.757, 1.38, 6.789], [9.597, 9.541, 10.08], [10.267, 6.33, 7.829], [8.646, 1.747, 12.413], [6.161, 8.542, 8.132], [0.676, 4.146, 8.634], [4.351, 8.773, 12.946], [8.3, 8.687, 6.462], [2.06, 7.514, 8.615], [2.782, 2.344, 6.398], [2.857, 0.327, 11.826], [6.246, 7.569, 5.689], [6.214, 5.723, 7.596], [8.129, 9.436, 10.714], [10.483, 8.173, 10.256], [0.04, 5.384, 11.44], [2.756, 3.814, 5.71], [6.211, 10.37, 6.315], [6.834, 2.1, 10.609], [10.495, 1.789, 7.949], [9.468, 9.701, 8.468], [2.093, 6.323, 6.305], [4.251, 1.66, 6.176], [5.608, 8.899, 10.61], [1.513, 2.118, 10.291], [7.283, 6.898, 9.855], [6.706, 8.83, 6.635], [8.045, 3.649, 6.33], [2.965, 9.289, 12.216], [6.365, 2.857, 13.078], [3.29, 5.213, 6.293], [7.213, 8.068, 12.603], [0.611, 1.616, 13.163], [4.737, 6.65, 9.478], [2.82, 1.836, 11.244], [5.534, 4.036, 9.478], [6.488, 0.208, 12.41], [9.742, 6.337, 12.438], [1.117, 7.121, 7.344], [7.049, 1.721, 12.156], [1.428, 1.684, 5.749], [7.371, 4.934, 5.502], [9.78, 4.975, 8.596], [1.256, 3.094, 13.178], [6.162, 5.963, 5.991], [6.855, 2.518, 6.354], [9.676, 9.382, 6.897], [8.59, 4.231, 7.77], [10.389, 1.69, 6.318], [5.986, 7.725, 9.513], [3.717, 4.89, 7.823], [0.492, 8.458, 6.652], [3.612, 8.709, 14.426], [9.455, 5.183, 10.19], [5.546, 2.448, 9.713], [6.775, 9.293, 11.66], [3.898, 8.677, 23.644], [4.578, 6.571, 17.102], [0.434, 4.816, 19.917], [5.43, 9.263, 17.701], [2.149, 2.277, 23.213], [2.15, 7.526, 23.211], [9.012, 10.202, 15.767], [7.401, 6.236, 23.58], [4.047, 10.042, 15.19], [3.898, 4.862, 22.113], [5.649, 7.525, 23.212], [3.997, 9.704, 20.03], [5.251, 4.568, 17.712], [0.717, 7.63, 19.271], [7.403, 4.478, 20.019], [0.403, 10.112, 22.112], [7.161, 0.284, 15.787], [9.554, 9.92, 17.742], [0.397, 3.427, 23.637], [5.648, 8.992, 21.824], [10.498, 3.693, 16.296], [5.541, 5.024, 19.576], [5.683, 8.744, 19.569], [0.414, 1.038, 18.108], [9.247, 3.873, 19.508], [4.584, 2.051, 16.74], [0.4, 6.238, 23.58], [3.901, 0.987, 23.586], [2.15, 3.741, 21.822], [9.361, 8.717, 19.387], [5.315, 0.24, 16.452], [9.152, 8.996, 21.82], [2.152, 1.014, 21.632], [9.153, 6.267, 21.626], [9.149, 2.275, 23.206], [0.4, 8.679, 23.637], [1.721, 5.924, 18.764], [7.396, 3.426, 23.633], [5.646, 1.013, 21.626], [7.4, 0.986, 23.577], [8.662, 6.395, 16.642], [2.195, 9.12, 19.322], [5.649, 6.264, 21.628], [9.688, 2.058, 19.251], [5.648, 2.276, 23.207], [9.149, 3.744, 21.818], [9.155, 1.016, 21.624], [0.399, 4.861, 22.111], [2.152, 6.263, 21.628], [7.4, 10.109, 22.111], [3.598, 4.863, 19.883], [3.899, 3.428, 23.639], [1.405, 2.88, 17.589], [7.398, 4.861, 22.111], [3.899, 10.11, 22.117], [1.287, 3.695, 14.667], [9.979, 1.552, 16.274], [2.979, 5.317, 17.114], [5.639, 6.871, 18.919], [3.146, 7.514, 18.394], [2.152, 8.99, 21.82], [9.151, 7.528, 23.208], [6.597, 6.452, 16.332], [3.899, 6.236, 23.583], [0.4, 0.986, 23.583], [5.647, 3.742, 21.817], [2.085, -0.083, 17.896], [7.4, 8.677, 23.637], [7.474, 9.474, 19.931], [0.381, 5.634, 17.176], [9.273, 4.992, 15.181], [0.424, 10.09, 19.925], [8.811, 4.166, 17.566], [2.126, 8.925, 13.653], [9.11, 8.144, 15.746], [6.908, 3.411, 16.665], [6.715, 7.232, 14.404], [10.463, 7.875, 13.864], [5.112, 2.653, 14.728], [3.781, 7.395, 15.328], [7.831, 4.046, 14.066], [3.378, 3.419, 17.488], [8.625, 7.164, 18.46], [8.261, 6.919, 11.398], [1.659, 6.128, 15.236]]}, "run_times": ["melt and quench of 2 cells with the learned potential PET-MAD, 64 runs (157 atoms): 2,581 to 6,597 s each on 4 vCPUs (AMD EPYC, Intel Xeon).", "r²SCAN relaxation, 125 runs (157 atoms): 120 to 1,118 s each on 16 vCPUs (AMD EPYC, Intel Xeon).", "HSE06 single point, 4 runs (157 atoms): 373 to 488 s each on 16 vCPUs (AMD EPYC)."]}